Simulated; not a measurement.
{"formula": "PdSnTe3", "space_group": "C2/m", "property": "band gap under pressure", "method": {"name": "r²SCAN+rVV10, from cells of slightly less and more volume with the shape and atoms relaxed, at 0 K", "program": "dft", "known_error": "In our tests of r²SCAN on nine mostly stiff crystals without moments, the gap's dE/d ln V was on average 1.0 eV from the measured one and its dE/dP 7 meV per GPa, though a soft crystal's error per GPa can be many times that."}, "notes": ["Its molecules, chains or layers are only weakly bound to one another, so the modulus, and any slope per GPa, is rough.", "The slopes leave out spin–orbit coupling, which can change them.", "The remaining notes are on the crystal's structure and ground state.", "Without spin–orbit coupling, a narrow gap in r²SCAN+rVV10 of a compound of Sb, Te, Hg or Tl can be too wide as well as too narrow."], "structure": {"cell": {"a": 16.55, "b": 4.036, "c": 10.123, "beta": 105.5}, "sites": [["Pd", "4i", 0.1273, 0, 0.4713], ["Sn", "4i", 0.4112, 0, 0.193], ["Te", "4i", 0.1332, 0, 0.9965], ["Te", "4i", 0.3052, 0, 0.3662], ["Te", "4i", 0.4148, 0, 0.7004]], "relaxed_in": "r²SCAN+rVV10", "starting_structure": "a guess, made by putting other elements into a known structure and scaling its cell"}, "values": {"gap_slope_with_pressure_meV_per_GPa": -178, "gap_slope_with_log_volume_eV": 3.94, "least_direct_gap_slope_with_log_volume_eV": 2.39, "hydrostatic_bulk_modulus_GPa": 22.1}, "ground_state": {"method": "r²SCAN+rVV10", "program": "dft", "energy_above_hull_meV_per_atom": 119, "band_gap_eV": 0.41, "band_gap_with_spin_orbit_eV": 0.32, "magnetic_order": "none"}, "notes_on_the_results": {"notes": ["With 2% less and more volume (steps of 0.02 in ln V), and the shape and atoms relaxed, the pressure changes by +0.48 and −0.40 GPa, which is a bulk modulus of 22.1 GPa. Each 1% of volume changes a by 0.51%, b by 0.08% and c by 0.47%, and the angles too.", "The r²SCAN+rVV10 gap changes by −77 meV when squeezed and by +81 meV when stretched, so dE/d ln V is 3.94 eV and dE/dP is −178.2 meV per GPa.", "The least direct gap changes by −48 meV when squeezed and by +48 meV when stretched, so its dE/d ln V is 2.39 eV and its dE/dP is −107.9 meV per GPa."]}, "run_times": {"this_property": ["r²SCAN+rVV10 relaxation in a fixed cell, 9 runs (10 atoms, 120 k-points): from 21 s (3 steps) to 40 s (6 steps) on 16 vCPUs (Intel Xeon), summing to 4.7 min.", "r²SCAN+rVV10 single point with band energies, 3 runs (10 atoms, 81 k-points, bands at 40 k-points): 11 to 12 s each on 16 vCPUs (Intel Xeon), summing to 34 s.", "Together these used 85 vCPU-minutes."]}}